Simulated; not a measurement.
{"formula": "LaTe", "space_group": "Fm-3m", "property": "relaxed structure and ground state", "method": {"name": "PBE+D3", "program": "dft", "in_general": "The crystal is relaxed with density functional theory in a plane-wave PAW code, using PBE+D3, with spin. That is PBE, a GGA functional, with the D3(BJ) correction for dispersion forces. DFT starts from a learned potential's guess (PET-MAD or PET-OMat) where that lies near the starting structure, and from the starting structure too where the guess goes far. A few collinear magnetic orders are tried wherever a moment survives, and the relaxation keeps the starting symmetry unless such an order lowers it. All this is at 0 K, for perfectly ordered crystals, without zero-point energy, spin–orbit coupling or a Hubbard U."}, "structure": {"cell": {"a": 6.403}, "sites": [["La", "4a", 0, 0, 0], ["Te", "4b", 0.5, 0.5, 0.5]], "relaxed_in": "PBE+D3", "starting_structure": "a measured one from the Crystallography Open Database", "before_relaxation": {"space_group": "Fm-3m", "cell": {"a": 6.436}, "sites": [["La", "4a", 0, 0, 0], ["Te", "4b", 0.5, 0.5, 0.5]]}}, "values": {"volume_Å3_per_atom": 32.81, "density_g_per_cm3": 6.74, "formation_energy_eV_per_atom": -1.603, "band_gap_eV": 0.0, "magnetic_order": "none"}, "measured": ["Measured at an unlisted temperature: a = 6.436 Å (Ramsey et al., Inorganic Chemistry 4, 1154, 1965; COD 4344351). The relaxed volume is 1.5% smaller."], "notes_on_the_results": {"notes": ["Relaxed LaTe: space group Fm-3m, 2 atoms in the primitive cell, 32.81 Å³ per atom, 6.74 g/cm³", "Neighbours: La has 6 Te at 3.20 Å [LaTe₆ octahedron]. Te has 6 La at 3.20 Å.", "Formation energy: −1.603 eV per atom, from double hcp La (space group P6_3/mmc) and trigonal Te (space group P3_121).", "Magnetism: no moments. No lower state came from starting with parallel or opposed spins. The first, coarse run had moments, which died in the relaxation.", "Band gap (PBE+D3): none, so it is a metal. The density of states at the Fermi level, averaged over about 0.1 eV, is 0.73 per eV per atom."]}, "run_times": {"this_calculation": ["PBE+D3 single point, 7 runs: from 4 s (2 atoms, 5×5×5 k-mesh, spin-polarised) to 7 s (4 atoms, 512 k-points, spin-polarised, light settings) on 4 vCPUs (Intel Xeon), summing to 35 s.", "PBE+D3 relaxation, 3 runs (2 atoms): from 7 s (11×11×11 k-mesh, spin-polarised, 4 steps) to 8 s (15×15×15 k-mesh, 3 steps) on 4 vCPUs (Intel Xeon), summing to 23 s.", "PBE+D3 single point with band energies (2 atoms, 9×9×9 k-mesh, bands at 132 k-points): 4 s on 4 vCPUs (Intel Xeon).", "s-dftd3, D3 dispersion energies at several volumes (2 atoms): 1 s on 4 vCPUs (AMD EPYC).", "Together these used 4.2 vCPU-minutes."]}}